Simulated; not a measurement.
{"title": "YCl₃ leaving (*Cl)₂(*O)₂(*OH)₃YCl, on bare bixbyite Y₂O₃(111) (after 3 HCl)", "sort": "desorption of a product", "process": "chemical etching, by neutral molecules or atoms in a vacuum, with no ions, light or solvent", "equation": "(*Cl)₂(*O)₂(*OH)₃YCl → the surface without it + YCl₃(g)", "notation": "A star marks an atom that is bound to the rest of the solid, a dot a dangling bond, and (g) one molecule or atom in the gas.", "surface": "bare bixbyite Y₂O₃(111). The surface had already been through *Y + *O + HCl(g) → *Y–Cl + *O–H. Then came *YCl + *O + HCl(g) → *YCl–Cl + *O–H. Then came *YCl₂ + *O + HCl(g) → *YCl₂–Cl + *O–H. Each earlier step gave the lowest such product that a search found, whatever its barrier. A freer search of one of those steps ended with another bond broken, and the search for this step didn't start from that form, whatever its energy.", "series": [{"series": "A surface atom desorbs with its end groups (the earlier steps: 3 × HCl on one cation; what leaves with it: Cl₃)", "what_changes": "the surface and its site", "here": "bare bixbyite Y₂O₃(111); Y"}, {"series": "A surface atom desorbs with its end groups (the surface: bare bixbyite Y₂O₃(111); the earlier steps: 3 × HX on one Y; what leaves with it: X₃; the atom: Y)", "what_changes": "the halogen X", "here": "Cl"}], "method": {"slab": "The slab was cut from the bulk crystal, with 3 trilayers, of which the lowest is held. Its back is bare and relaxed. For this record DFT relaxed all but the 40 held atoms of the slab's 126 (Y₄₈H₃O₇₂Cl₃), in a periodic cell of 14.97 by 14.97 Å at 120° (1.94 nm²) that is 25 Å high. The cell's sides and the held atoms' places were set beforehand, with our DFT code, another plane-wave PAW code.", "dft": "Plane-wave PAW DFT in VASP 6.6.1, with a cutoff of 500 eV, the Γ point alone, Gaussian smearing of 0.01 eV and a dipole correction. Each gas is one molecule in a box, at the same cutoff. The PAW datasets are VASP's Cl_h, H_GW, O_GW_new and Y_sv, whose projectors are applied in real space on slabs. Structures were converged on r²SCAN+rVV10's own forces, to 0.03 eV/Å unless a doubt says otherwise, by our optimiser, in which a learned potential only chooses the next point. Each energy is then a single point from a fresh start, with its total moment held at a whole number. Where a closed shell on a slab had orbitals that polarise easily, or a narrow gap, a start with opposed moments was tried too, and a triplet if that won, if the gap was narrow or, in r²SCAN+rVV10, if one atom had filled and empty levels close together. A molecule with a small gap was tried at other total moments. Other methods began from r²SCAN+rVV10's moments, and on a slab kept an open shell's total. The lowest state is given, and that search can miss a lower one. The values in HSE06-D3(BJ), rev-vdW-DF2 and RPBE are such single points on r²SCAN+rVV10's structures, and not those methods' own minima or saddles. RPBE has no dispersion term, so can put a state that dispersion binds, as it does a large adsorbed molecule, far too high. Short launches in RPBE start each run, seed its spins, and print the charges of r²SCAN+rVV10's orbitals, which they then hold still. Their energies and forces, of which VASP can warn, aren't used. HSE06's exact exchange is on VASP's coarser grid (PRECFOCK = Fast), which by an estimate puts about 1% of such cases off by 0.02 to 0.05 eV, or over 10% of a small value.", "search": "Paths were searched with the potential PET-MAD (PET-MAD-S 1.6, learned from r²SCAN without spin), with D3(BJ) added. From 1 choice of reacting atoms it relaxed 80 poses with the bonds half made, tried to climb from 4 of them to saddles, and drove the bonds from 10 other starts, and found 7 paths, repeats included. One of the lowest paths was then tried in DFT. Each saddle has a negative curvature in DFT, and was followed down on both sides. A lower path, or another reaction altogether, may exist. Beside those counts, a second search from 22 new starts, with another learned potential, offered DFT one further path. The path that is given came from it. The lowest product was also sought by a second search, from new starts.", "zero_point_terms": "They are harmonic, from the vibrations of 14 atoms at and around the reacting bonds, with all the others held. DFT's are from central differences of 0.03 Å, which soften the turning of an X–H, so that a free H₂'s or HF's reads up to about 200i cm⁻¹. None is given for a value whose free molecule isn't wholly among those atoms."}, "known_errors": ["This sort of step hasn't been checked against measurements. Where 17 saddles from the same search were set against experiments, mostly for small molecules on silicon and metals, r²SCAN+rVV10's energy from the gas was off by 0.38 eV on average (70% of their mean size), and too low in 16. These checks, and any counts of repeated searches, are from calculations in our DFT code, another code. The quickest 26 of 28 steps that were searched afresh in both codes had the same sort of outcome, though in one a search found only a part of the path. Their r²SCAN+rVV10 barriers and other energies differed by a mean 0.018 eV (under 2%), and by at most 0.05 eV but for two reaction energies (0.13 and 0.28 eV), whose searches probably found different products. The other 2 weren't compared.", "In a random 44 steps with a whole barrier, a harder search from another seed moved that by a mean 0.04 eV (3%), and lowered no highest saddle by over 0.05 eV, but in two it found only a barrier 0.3 or 0.5 eV (5 or 48%) higher. Of eight with a partial or stray path, it lowered one by 1.05 eV (75% of those barriers' mean). Of 11 with no barrier, it gave a saddle in one. ", "Energies are electronic ones, extrapolated to no smearing, with no zero-point, thermal or entropy terms and no spin–orbit coupling. They hold for this slab and coverage, and the slab's size wasn't varied for this case.", "A surface that earlier steps prepared may not be in its lowest form. "], "reacting_bonds": {"mechanism_searched": "The reacting Y atom and its Cl₃ are drawn away from every atom that holds them. They may rest on others before they desorb.", "site_and_mechanism": "directly", "bonds_to_break": ["Y103–O83", "Y103–O85", "Y103–O88", "Y103–O115", "Y103–O118", "Cl121–Y99", "Cl121–Y106", "Cl125–Y97"]}, "outcome": "Three saddles were found on the path. The step's largest rise is from the surface before the step to the products apart. The group first moves to another site (Y97–Cl121, Y102–Cl125 and Y103–O114 formed), so the saddles are those of that move, and not of its leaving.", "values": [{"quantity": "barrier, for a move to another site", "definition": "The energy of saddle 1 less that of the surface before the step. It's the path's largest rise from a minimum to a later saddle.", "eV": {"r²SCAN+rVV10": 2.29, "HSE06-D3(BJ)": 2.29, "rev-vdW-DF2": 2.05, "RPBE": 1.17}, "agreement": "The slab's 3 methods with dispersion span 0.24 eV, or 10% of r²SCAN+rVV10's value.", "zero_point_term_to_add_eV": {"r²SCAN+rVV10": -0.02}}, {"quantity": "reverse barrier, for a move to another site", "definition": "The energy of saddle 1 less that of the path's end. It's the largest such rise on the way back from the path's end.", "eV": {"r²SCAN+rVV10": 0.59, "HSE06-D3(BJ)": 0.64, "rev-vdW-DF2": 0.62, "RPBE": 0.92}, "agreement": "The slab's 3 methods with dispersion span 0.05 eV, or 8% of r²SCAN+rVV10's value.", "zero_point_term_to_add_eV": {"r²SCAN+rVV10": 0.01}}, {"quantity": "largest rise", "definition": "Each method's own largest rise from one state to a later one, between the reactants and the products, among the states that it calculated. In r²SCAN+rVV10 it's from the surface before the step to the products apart.", "eV": {"r²SCAN+rVV10": 5.58, "HSE06-D3(BJ)": 5.76, "rev-vdW-DF2": 5.06, "RPBE": 2.93}, "agreement": "The slab's 3 methods with dispersion span 0.70 eV, or 13% of r²SCAN+rVV10's value."}, {"quantity": "reaction energy", "definition": "The energy of the products apart less that of the surface before the step. It's negative where the step releases energy. The surface after is the lowest of 4 relaxed forms.", "eV": {"r²SCAN+rVV10": 5.58, "HSE06-D3(BJ)": 5.76, "rev-vdW-DF2": 5.06, "RPBE": 2.93}, "agreement": "The slab's 3 methods with dispersion agree on the sign, and span 0.70 eV, or 13% of r²SCAN+rVV10's value. RPBE, without dispersion, has the same sign as r²SCAN+rVV10."}, {"quantity": "reaction energy before anything leaves, for a move to another site", "definition": "The energy of the path's end less that of the surface before the step.", "eV": {"r²SCAN+rVV10": 1.7, "HSE06-D3(BJ)": 1.65, "rev-vdW-DF2": 1.43, "RPBE": 0.25}, "agreement": "The slab's 3 methods with dispersion agree on the sign, and span 0.27 eV, or 16% of r²SCAN+rVV10's value. RPBE, without dispersion, has the same sign as r²SCAN+rVV10.", "zero_point_term_to_add_eV": {"r²SCAN+rVV10": -0.03}}, {"quantity": "desorption energy of what leaves", "definition": "The energy of the products apart less that of the path's end. It includes the surface's relaxation afterwards, and no barrier to it was searched for.", "eV": {"r²SCAN+rVV10": 3.88, "HSE06-D3(BJ)": 4.11, "rev-vdW-DF2": 3.63, "RPBE": 2.68}, "agreement": "The slab's 3 methods with dispersion agree on the sign, and span 0.48 eV, or 12% of r²SCAN+rVV10's value. RPBE, without dispersion, has the same sign as r²SCAN+rVV10."}], "notes": ["A separate search over sites and conformers found no product of this equation alone that lies more than 0.05 eV below this path's."], "states": {"about": "All of these are r²SCAN+rVV10's, unless a key names another method. An atom's number is its place in the cell, and a bonded neighbour is any atom within about 1.3 times the sum of the covalent radii, which at a saddle can be a mere contact. Energies count from the surface before the step, with any arriving gas far away. An imaginary wavenumber is from DFT's curvature along a direction that the optimiser's model gave, so its size is roughly a lower limit. Stiff vibrations are the harmonic ones above 1300 cm⁻¹, of the atoms around the reacting bonds alone. A slab's gap and edges are those of the whole thin slab at its k-points, surface states and underside included, so they aren't the material's own. Where a molecule has no bound empty level, its LUMO is a state of its box. The dipole is the whole cell's, and is positive where its positive end is on top. Bader's charges are from VASP's smooth valence density, in basins that critic2 found, and in tests lay up to 0.23 e from those of our DFT code (about 6% of Si's, and 10% of H's). ", "in_order": [{"state": "the surface before the step", "is": "a minimum", "energy_eV": 0.0, "lengths_Å": {"Y103–O83": 2.36, "Y103–O85": 2.49, "Y103–O88": 2.27, "Y103–O115": 2.35, "Y103–O118": 2.39, "Cl121–Y99": 2.95, "Cl121–Y106": 2.74, "Cl125–Y97": 2.68}, "stiff_vibrations_per_cm": [3051, 3609, 3667], "bonded_neighbours_Å": {"O83": "Y56 2.27, Y98 2.36, Y103 2.36, Y100 2.37", "O85": "H126 1.00, Y61 2.33, Y97 2.44, Y103 2.49, Y95 2.61", "O88": "Y68 2.24, Y103 2.27, Y99 2.39, Y106 2.57", "Y97": "O114 2.19, O90 2.23, O91 2.26, O71 2.27, O85 2.44, Cl125 2.68", "Y99": "O113 2.18, O109 2.23, O77 2.36, O90 2.38, O88 2.39, Cl121 2.95", "Y103": "O88 2.27, O115 2.35, O83 2.36, O118 2.39, O85 2.49, Cl123 2.65, Cl125 2.93, Cl121 3.09", "Y106": "O109 2.16, O111 2.20, O80 2.22, O115 2.28, O88 2.57, Cl121 2.74", "O115": "H124 0.97, Y106 2.28, Y98 2.32, Y103 2.35", "O118": "H122 0.97, Y95 2.25, Y100 2.38, Y103 2.39", "Cl121": "Y106 2.74, Y99 2.95, Y103 3.09", "Cl125": "Y97 2.68, Y103 2.93"}, "bader_charges_e": {"O83": -1.46, "O85": -1.44, "O88": -1.45, "Y97": 2.19, "Y99": 2.23, "Y103": 2.22, "Y106": 2.19, "O115": -1.44, "O118": -1.45, "Cl121": -0.79, "Cl125": -0.79}, "gap_eV": {"r²SCAN+rVV10": 3.36, "HSE06-D3(BJ)": 4.14}, "band_edges_from_the_vacuum_eV": {"r²SCAN+rVV10": {"highest_filled": -6.42, "lowest_empty": -3.06}, "HSE06-D3(BJ)": {"highest_filled": -7.03, "lowest_empty": -2.89}}, "dipole_e_Å": -0.97}, {"state": "the path's start", "is": "a minimum", "energy_eV": 0.0, "lengths_Å": {"Y103–O83": 2.37, "Y103–O85": 2.48, "Y103–O88": 2.27, "Y103–O115": 2.35, "Y103–O118": 2.39, "Cl121–Y99": 2.94, "Cl121–Y106": 2.74, "Cl125–Y97": 2.68}}, {"state": "saddle 1", "is": "a saddle", "energy_eV": 2.29, "lengths_Å": {"Y103–O83": 4.84, "Y103–O85": 2.43, "Y103–O88": 4.2, "Y103–O115": 4.74, "Y103–O118": 2.32, "Cl121–Y99": 2.93, "Cl121–Y106": 3.51, "Cl125–Y97": 2.71}, "stiff_vibrations_per_cm": [3177, 3658, 3736], "bonded_neighbours_Å": {"O83": "Y56 2.13, Y100 2.20, Y98 2.26", "O85": "H126 1.00, Y97 2.39, Y103 2.43, Y95 2.67, Y61 2.81", "O88": "Y68 2.14, Y106 2.27, Y99 2.28", "Y97": "O90 2.18, O91 2.19, O71 2.22, O114 2.24, O85 2.39, Cl125 2.71", "Y99": "O113 2.20, O109 2.24, O88 2.28, O77 2.30, O90 2.36, Cl121 2.93", "Y103": "O118 2.32, O85 2.43, O114 2.80, Cl123 2.49, Cl121 2.61, Cl125 2.69", "Y106": "O109 2.19, O80 2.21, O115 2.24, O88 2.27, O111 2.30", "O115": "H124 0.97, Y106 2.24, Y98 2.28", "O118": "H122 0.97, Y103 2.32, Y95 2.33, Y100 2.56", "Cl121": "Y103 2.61, Y99 2.93", "Cl125": "Y103 2.69, Y97 2.71"}, "bader_charges_e": {"O83": -1.43, "O85": -1.46, "O88": -1.42, "Y97": 2.16, "Y99": 2.21, "Y103": 2.18, "Y106": 2.22, "O115": -1.37, "O118": -1.42, "Cl121": -0.76, "Cl125": -0.77}, "gap_eV": {"r²SCAN+rVV10": 3.53, "HSE06-D3(BJ)": 4.4}, "dipole_e_Å": -0.97, "other_bonds_since_the_reactants": "Y103–O114 formed, and Y61–O85 parted"}, {"state": "intermediate 1", "is": "a minimum", "energy_eV": 2.03, "lengths_Å": {"Y103–O83": 6.09, "Y103–O85": 3.71, "Y103–O88": 5.6, "Y103–O115": 6.33, "Y103–O118": 2.25, "Cl121–Y99": 3.09, "Cl121–Y106": 4.61, "Cl125–Y97": 2.9}, "other_bonds_since_the_reactants": "Y97–Cl121 and Y103–O114 formed, and Y100–O118 parted"}, {"state": "saddle 2", "is": "a saddle", "energy_eV": 2.06, "lengths_Å": {"Y103–O83": 6.21, "Y103–O85": 3.84, "Y103–O88": 5.8, "Y103–O115": 6.55, "Y103–O118": 2.26, "Cl121–Y99": 3.31, "Cl121–Y106": 4.97, "Cl125–Y97": 3.2}, "stiff_vibrations_per_cm": [3563, 3729, 3762], "bonded_neighbours_Å": {"O83": "Y56 2.13, Y100 2.19, Y98 2.28", "O85": "H126 0.98, Y61 2.33, Y97 2.39, Y95 2.41", "O88": "Y68 2.17, Y99 2.23, Y106 2.25", "Y97": "O90 2.15, O91 2.23, O71 2.23, O114 2.35, O85 2.39, Cl121 2.90, Cl125 3.20", "Y99": "O113 2.20, O88 2.23, O77 2.26, O109 2.26, O90 2.36", "Y103": "O114 2.14, O118 2.26, Cl123 2.49, Cl121 2.69, Cl125 2.74", "Y106": "O80 2.20, O109 2.21, O115 2.24, O88 2.25, O111 2.28", "O115": "H124 0.97, Y106 2.24, Y98 2.30", "O118": "H122 0.97, Y103 2.26, Y95 2.31", "Cl121": "Y103 2.69, Y97 2.90", "Cl125": "Y103 2.74, Y97 3.20"}, "bader_charges_e": {"O83": -1.43, "O85": -1.45, "O88": -1.42, "Y97": 2.18, "Y99": 2.21, "Y103": 2.16, "Y106": 2.21, "O115": -1.38, "O118": -1.37, "Cl121": -0.79, "Cl125": -0.82}, "gap_eV": {"r²SCAN+rVV10": 3.53, "HSE06-D3(BJ)": 4.4}, "dipole_e_Å": -0.78, "other_bonds_since_the_reactants": "Y103–O114 formed, and Y100–O118 parted"}, {"state": "intermediate 2", "is": "a minimum", "energy_eV": 1.67, "lengths_Å": {"Y103–O83": 6.57, "Y103–O85": 4.17, "Y103–O88": 6.32, "Y103–O115": 7.08, "Y103–O118": 2.24, "Cl121–Y99": 4.25, "Cl121–Y106": 6.24, "Cl125–Y97": 4.31}, "other_bonds_since_the_reactants": "Y97–Cl121, Y102–Cl125 and Y103–O114 formed, and Y100–O118 parted"}, {"state": "saddle 3", "is": "a saddle", "energy_eV": 1.9, "lengths_Å": {"Y103–O83": 6.33, "Y103–O85": 4.1, "Y103–O88": 6.27, "Y103–O115": 6.95, "Y103–O118": 3.0, "Cl121–Y99": 4.28, "Cl121–Y106": 6.02, "Cl125–Y97": 4.41}, "stiff_vibrations_per_cm": [3546, 3711, 3727], "bonded_neighbours_Å": {"O83": "Y56 2.13, Y100 2.21, Y98 2.27", "O85": "H126 0.98, Y97 2.34, Y61 2.35, Y95 2.41", "O88": "Y68 2.18, Y99 2.24, Y106 2.27", "Y97": "O90 2.17, O91 2.22, O71 2.23, O85 2.34, O114 2.35, Cl121 2.83", "Y99": "O113 2.19, O77 2.22, O88 2.24, O109 2.24, O90 2.36", "Y103": "O114 2.10, Cl123 2.51, Cl121 2.61, Cl125 2.62", "Y106": "O80 2.20, O109 2.21, O115 2.24, O88 2.27, O111 2.27", "O115": "H124 0.97, Y106 2.24, Y98 2.30", "O118": "H122 0.97, Y95 2.23, Y100 2.58", "Cl121": "Y103 2.61, Y97 2.83", "Cl125": "Y103 2.62, Y102 2.87"}, "bader_charges_e": {"O83": -1.43, "O85": -1.44, "O88": -1.43, "Y97": 2.2, "Y99": 2.2, "Y103": 2.16, "Y106": 2.21, "O115": -1.38, "O118": -1.43, "Cl121": -0.77, "Cl125": -0.77}, "gap_eV": {"r²SCAN+rVV10": 3.56, "HSE06-D3(BJ)": 4.42}, "dipole_e_Å": -0.75, "other_bonds_since_the_reactants": "Y102–Cl125 and Y103–O114 formed"}, {"state": "the path's end", "is": "a minimum", "energy_eV": 1.7, "lengths_Å": {"Y103–O83": 7.18, "Y103–O85": 4.46, "Y103–O88": 6.61, "Y103–O115": 7.56, "Y103–O118": 4.27, "Cl121–Y99": 4.46, "Cl121–Y106": 6.65, "Cl125–Y97": 4.63}, "stiff_vibrations_per_cm": [3564, 3722, 3816], "bonded_neighbours_Å": {"O83": "Y56 2.12, Y100 2.22, Y98 2.25", "O85": "H126 0.98, Y97 2.31, Y61 2.37, Y95 2.43", "O88": "Y68 2.18, Y99 2.23, Y106 2.27", "Y97": "O90 2.15, O71 2.21, O91 2.21, O85 2.31, O114 2.40, Cl121 2.86", "Y99": "O113 2.19, O77 2.21, O88 2.23, O109 2.24, O90 2.36", "Y103": "O114 2.05, Cl123 2.48, Cl121 2.58, Cl125 2.61", "Y106": "O80 2.19, O109 2.21, O115 2.24, O88 2.27, O111 2.28", "O115": "H124 0.97, Y106 2.24, Y98 2.31", "O118": "H122 0.96, Y95 2.21, Y100 2.30", "Cl121": "Y103 2.58, Y97 2.86", "Cl125": "Y103 2.61, Y102 2.86"}, "bader_charges_e": {"O83": -1.42, "O85": -1.45, "O88": -1.43, "Y97": 2.18, "Y99": 2.19, "Y103": 2.12, "Y106": 2.2, "O115": -1.37, "O118": -1.43, "Cl121": -0.77, "Cl125": -0.78}, "gap_eV": {"r²SCAN+rVV10": 3.56, "HSE06-D3(BJ)": 4.42}, "dipole_e_Å": -0.36, "other_bonds_since_the_reactants": "Y97–Cl121, Y102–Cl125 and Y103–O114 formed"}, {"state": "the surface after the step", "is": "a minimum", "stiff_vibrations_per_cm": [3485, 3671, 3866], "bonded_neighbours_Å": {"O83": "Y56 2.11, Y100 2.21, Y98 2.26", "O85": "H126 0.98, Y97 2.32, Y61 2.35, Y95 2.48", "O88": "Y68 2.19, Y99 2.23, Y106 2.34", "Y97": "O71 2.18, O114 2.19, O90 2.20, O91 2.23, O85 2.32", "Y99": "O113 2.19, O77 2.20, O88 2.23, O109 2.24, O90 2.36", "Y106": "O80 2.18, O109 2.20, O115 2.23, O111 2.24, O88 2.34", "O115": "H124 0.97, Y106 2.23, Y98 2.28", "O118": "H122 0.96, Y95 2.23, Y100 2.29"}, "bader_charges_e": {"O83": -1.43, "O85": -1.45, "O88": -1.44, "Y97": 2.18, "Y99": 2.19, "Y106": 2.2, "O115": -1.41, "O118": -1.41}, "gap_eV": {"r²SCAN+rVV10": 3.48, "HSE06-D3(BJ)": 4.34}, "band_edges_from_the_vacuum_eV": {"r²SCAN+rVV10": {"highest_filled": -5.55, "lowest_empty": -2.07}, "HSE06-D3(BJ)": {"highest_filled": -6.22, "lowest_empty": -1.88}}, "dipole_e_Å": 0.13}, {"state": "the leaving gas", "is": "a molecule of YCl₃", "bonded_neighbours_Å": {"Y103": "Cl121 2.44, Cl125 2.44, Cl123 2.44", "Cl121": "Y103 2.44", "Cl125": "Y103 2.44"}, "bader_charges_e": {"Y103": 2.14, "Cl121": -0.71, "Cl125": -0.71}, "homo_lumo_gap_eV": {"r²SCAN+rVV10": 4.83, "HSE06-D3(BJ)": 5.49}}]}, "structures": {"about": "Positions in Å of the reacting groups and the atoms that hold them, with the vacuum along +z. The minima and saddles are r²SCAN+rVV10's. The slab is periodic in its plane, so two bonded atoms may be printed a cell apart.", "the path's start": "Y56 13.09 1.36 9.98; Y61 11.21 -2.21 9.96; Y68 9.12 1.17 10.26; O71 9.49 -3.51 10.65; O77 7.20 0.06 10.88; O80 9.29 3.36 11.06; O83 13.08 0.94 12.21; O85 11.08 -1.61 12.20; O88 9.67 0.68 12.38; O90 7.75 -2.26 12.54; O91 9.13 -5.64 12.75; Y95 13.15 -3.04 12.91; Y97 9.61 -3.43 12.92; Y98 13.45 3.14 12.99; Y99 7.53 0.01 13.20; Y100 15.02 0.07 13.27; Y102 11.32 -6.45 12.96; Y103 11.42 0.28 13.77; Y106 9.18 3.03 13.26; O109 7.18 2.21 13.16; O111 9.33 5.20 13.60; O113 5.55 -0.83 13.58; O114 11.54 -4.35 13.38; O115 11.35 2.63 13.83; O118 13.24 -1.20 14.21; Cl121 9.01 1.31 15.38; H122 13.23 -1.12 15.18; Cl123 12.56 1.01 16.05; H124 11.46 2.74 14.79; Cl125 9.80 -1.80 15.03; H126 10.40 -0.89 12.06", "saddle 1": "Y56 13.13 1.39 9.90; Y61 11.19 -2.15 9.97; Y68 9.11 1.18 10.21; O71 9.51 -3.51 10.62; O77 7.15 0.06 10.82; O80 9.28 3.38 11.05; O83 13.44 0.97 11.96; O85 10.95 -1.69 12.73; O88 9.49 0.78 12.28; O90 7.75 -2.25 12.53; O91 9.18 -5.73 12.65; Y95 13.20 -3.11 12.86; Y97 9.47 -3.56 12.84; Y98 13.43 3.01 12.95; Y99 7.50 0.02 13.10; Y100 14.99 0.05 13.22; Y102 11.37 -6.42 13.04; Y103 11.11 -1.83 15.15; Y106 9.34 2.86 13.20; O109 7.27 2.21 13.52; O111 9.40 5.13 13.57; O113 5.54 -0.85 13.55; O114 11.47 -4.17 13.66; O115 11.43 2.76 14.02; O118 13.28 -1.41 14.44; Cl121 9.37 0.10 15.36; H122 13.73 -1.62 15.27; Cl123 12.29 -2.25 17.30; H124 11.52 3.47 14.67; Cl125 8.93 -3.37 15.49; H126 10.60 -0.77 12.58", "saddle 2": "Y56 13.13 1.39 9.91; Y61 11.19 -2.15 9.98; Y68 9.12 1.17 10.26; O71 9.48 -3.49 10.63; O77 7.15 0.05 10.86; O80 9.27 3.38 11.05; O83 13.44 0.99 11.98; O85 11.14 -1.82 12.29; O88 9.45 0.82 12.37; O90 7.73 -2.29 12.53; O91 9.19 -5.63 12.53; Y95 13.14 -3.04 12.85; Y97 9.50 -3.46 12.86; Y98 13.42 3.05 12.96; Y99 7.50 0.00 13.09; Y100 15.05 0.12 13.16; Y102 11.29 -6.48 13.04; Y103 11.37 -3.50 15.73; Y106 9.31 2.92 13.20; O109 7.27 2.19 13.62; O111 9.38 5.17 13.57; O113 5.53 -0.86 13.57; O114 11.51 -4.30 13.75; O115 11.39 2.82 14.02; O118 12.95 -2.09 14.95; Cl121 9.51 -1.66 15.13; H122 13.71 -2.15 15.53; Cl123 12.83 -4.59 17.43; H124 11.50 3.56 14.64; Cl125 9.18 -5.14 15.56; H126 10.88 -0.92 12.59", "saddle 3": "Y56 13.13 1.39 9.92; Y61 11.19 -2.14 9.96; Y68 9.12 1.18 10.25; O71 9.49 -3.49 10.64; O77 7.13 0.05 10.83; O80 9.27 3.38 11.05; O83 13.42 0.97 11.99; O85 11.15 -1.77 12.28; O88 9.42 0.81 12.38; O90 7.77 -2.25 12.60; O91 9.16 -5.59 12.70; Y95 13.19 -2.97 12.76; Y97 9.58 -3.41 12.87; Y98 13.41 3.02 12.97; Y99 7.42 0.05 13.03; Y100 14.95 0.04 13.29; Y102 11.30 -6.52 13.09; Y103 11.86 -3.90 15.71; Y106 9.30 2.92 13.19; O109 7.25 2.20 13.62; O111 9.38 5.16 13.57; O113 5.50 -0.86 13.57; O114 11.60 -4.28 13.66; O115 11.37 2.82 14.02; O118 13.41 -1.63 14.53; Cl121 9.61 -2.59 15.58; H122 13.95 -1.81 15.31; Cl123 13.84 -3.61 17.23; H124 11.49 3.57 14.62; Cl125 10.86 -6.31 15.93; H126 10.91 -0.86 12.54", "the path's end": "Y56 13.14 1.39 9.91; Y61 11.21 -2.15 9.99; Y68 9.13 1.18 10.25; O71 9.48 -3.50 10.63; O77 7.14 0.06 10.82; O80 9.27 3.38 11.05; O83 13.46 1.01 11.97; O85 11.11 -1.83 12.34; O88 9.42 0.81 12.38; O90 7.77 -2.23 12.58; O91 9.16 -5.61 12.64; Y95 13.16 -2.99 12.95; Y97 9.53 -3.43 12.84; Y98 13.42 3.03 12.96; Y99 7.41 0.06 13.01; Y100 14.98 0.06 13.27; Y102 11.29 -6.56 13.00; Y103 11.11 -4.51 15.91; Y106 9.31 2.93 13.19; O109 7.26 2.22 13.61; O111 9.38 5.17 13.58; O113 5.52 -0.86 13.58; O114 11.48 -4.34 13.90; O115 11.38 2.81 14.02; O118 13.51 -1.33 14.37; Cl121 8.88 -3.25 15.61; H122 13.46 -1.43 15.33; Cl123 12.86 -3.40 17.27; H124 11.50 3.56 14.62; Cl125 10.37 -7.00 15.67; H126 10.91 -0.91 12.59"}, "run_times": ["search for the lowest product with the learned potential PET-MAD and D3(BJ), 5 runs (122 to 126 atoms): 324 to 752 s each on 16 vCPUs (AMD EPYC, Intel Xeon).", "r²SCAN+rVV10 relaxation in VASP, with the learned potential PET-MAD choosing the steps (120 atoms): 1,203 s on 16 vCPUs (AMD EPYC).", "r²SCAN+rVV10 single point in VASP, after a rough start in RPBE, 24 runs (120 to 126 atoms): 481 to 1,542 s each on 32 vCPUs (AMD EPYC, Intel Xeon).", "r²SCAN+rVV10 relaxation of a molecule in VASP, with the learned potential PET-MAD choosing the steps, 3 runs (2 to 4 atoms): 57 to 475 s each on 8 vCPUs (AMD EPYC, Intel Xeon).", "r²SCAN+rVV10 single point of a molecule in VASP, after a rough start in RPBE, 3 runs (2 to 4 atoms): 91 to 150 s each on 8 vCPUs (AMD EPYC).", "r²SCAN+rVV10 relaxation in VASP, with the learned potential PET-MAD choosing the steps, 15 runs (122 to 126 atoms): 601 to 1,277 s each on 32 vCPUs (AMD EPYC, Intel Xeon).", "relaxations with the learned potential PET-MAD and D3(BJ) (126 atoms): 174 s on 8 vCPUs (Intel Xeon).", "search for the step's paths with the learned potential PET-MAD and D3(BJ) (126 atoms): 3,012 s on 16 vCPUs (AMD EPYC).", "starts for a second search with the learned potential PET-MAD and D3(BJ) (126 atoms): 173 s on 8 vCPUs (Intel Xeon).", "searches for saddles and their ends with a learned potential, and not DFT (126 atoms): 135 s on one shared H100.", "single points on a second search's paths with the learned potential PET-MAD and D3(BJ) (126 atoms): 44 s on 4 vCPUs (Intel Xeon).", "r²SCAN+rVV10 search for saddles and their ends in VASP, with the learned potential PET-MAD choosing the steps (126 atoms): 26,043 s on 32 vCPUs (AMD EPYC).", "first guesses at the step's saddles with the learned potential PET-MAD and D3(BJ) (126 atoms): 318 s on 16 vCPUs (AMD EPYC).", "relaxations with a learned potential, and not DFT (122 atoms): 18 s on one shared H100.", "checks of the proposed structures with the learned potential PET-MAD and D3(BJ) (126 atoms): 32 s on 8 vCPUs (Intel Xeon).", "rev-vdW-DF2 single point of a molecule in VASP, after a rough start in RPBE (4 atoms): 1,976 s on 8 vCPUs (Intel Xeon).", "RPBE single point of a molecule in VASP, after a rough start in RPBE (4 atoms): 22 s on 8 vCPUs (Intel Xeon).", "HSE06-D3(BJ) single point of a molecule in VASP, after a rough start in RPBE (4 atoms): 32 s on 8 vCPUs (Intel Xeon).", "rev-vdW-DF2 single point in VASP, after a rough start in RPBE, 6 runs (122 to 126 atoms): 449 to 1,652 s each on 16 vCPUs (AMD EPYC, Intel Xeon).", "RPBE single point in VASP, after a rough start in RPBE, 6 runs (122 to 126 atoms): 330 to 754 s each on 16 vCPUs (AMD EPYC, Intel Xeon).", "HSE06-D3(BJ) single point in VASP, after a rough start in RPBE, 6 runs (122 to 126 atoms): 1,552 to 2,911 s each on 32 vCPUs (AMD EPYC, Intel Xeon).", "r²SCAN+rVV10 force constants by finite differences in VASP, 6 runs (122 to 126 atoms): 15,237 to 21,305 s each on 32 vCPUs (AMD EPYC, Intel Xeon).", "r²SCAN+rVV10 force constants by finite differences in VASP (4 atoms): 558 s on 8 vCPUs (Intel Xeon)."]}